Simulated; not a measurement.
{"formula": "Y3Pt2Si2", "space_group": "Cmcm", "property": "optical response and colour of a metal", "method": {"name": "r²SCAN", "program": "dft", "known_error": "In our tests on 21 metals, its reflectance near 633 nm missed the measured one by 4 percentage points in the median, but by 19 to 28 in copper, TiN and AuAl₂, and in an earlier test by 38 in VN."}, "notes": ["The spectrum is that of independent particles, without local fields or spin–orbit coupling. The free electrons' damping isn't calculated, but taken as 0.1 eV. The transitions between bands are smeared by 0.1 eV, and their lifetimes, which would smooth peaks and dips, are left out.", "A reflectance is a flat surface's at normal incidence, and the colour is that of its mirror reflection in daylight. They and ε are means over polarisations. The film is free-standing and has that mean ε, and the sunlight is AM1.5G. The sphere is far smaller than the wavelength, and a value for a range is a mean over photon energy. The dip is the lowest clear local minimum from 390 to 750 nm, and its place is only rough.", "The lowest plasmon is taken as the first energy at which ε₁ rises through zero with an ε₂ under 2, or under 5 if that zero is sharp. The strongest peak of energy loss can lie far higher. Over 8 eV ε₁ often grazes zero, so the plasmon can be many eV wide, and another zero could have counted. Its energy hasn't been tested against measurement."], "structure": {"cell": {"a": 4.003, "b": 10.499, "c": 13.633}, "sites": [["Y", "4c", 0, 0.0052, 0.25], ["Y", "8f", 0, 0.2865, 0.603], ["Pt", "4a", 0, 0, 0], ["Pt", "4c", 0, 0.2933, 0.25], ["Si", "8f", 0, 0.4293, 0.09]], "relaxed_in": "r²SCAN", "starting_structure": "a guess, made by putting other elements into another crystal's structure, and relaxing or resizing it with learned potentials"}, "values": {"unscreened_plasma_energy_of_free_electrons_eV": 3.07, "least_unscreened_plasma_energy_over_polarisations_eV": 1.76, "polarisation_of_plasmon_and_onset": "along a", "lowest_plasmon_eV": 15.48, "interband_onset_eV": null, "reflectance_percent": {"450 nm": 40, "550 nm": 51, "633 nm": 50, "650 nm": 50}, "permittivity_at_633_nm": {"ε1": 2.6, "ε2": 19}, "dip_in_reflectance": {"wavelength_nm": 400, "reflectance_percent": 33}, "interband_ε2": {"0.5 eV": 32, "0.75 eV": 24, "1 eV": 23, "1.25 eV": 23, "1.5 eV": 21, "2 eV": 19, "3 eV": 8.0, "5 eV": 9.6}, "colour_CIELAB": {"L*": 76, "a*": -1, "b*": 11, "C*": 11}, "sunlight_absorbed_by_an_opaque_piece_percent": 50, "daylight_through_a_10_nm_film_percent": 30, "width_of_hyperbolic_range_eV": 0.0, "absorption_of_a_small_sphere_in_water_um2_per_um3": {"400 to 700 nm": 19, "700 to 1350 nm": 5.8}, "mean_interband_ε2_from_800_to_2500_nm": 24}, "ground_state": {"method": "r²SCAN", "program": "dft", "energy_above_hull_meV_per_atom": 7, "magnetic_order": "none"}, "notes_on_the_results": {"notes": ["The free electrons' plasma energy is 3.07 eV (4.4 along a, 1.8 along b and 2.3 along c). The plasmon is given for light polarised along a, where the crystal conducts best. That polarisation's ε₁ first rises through zero at 1.82 eV, but with an ε₂ of 14 that is too damped to count as a plasmon. The lowest zero that is sharp, or has little loss, is the plasmon at 15.48 eV.", "Up to 8 eV, the mean ε₂ of the transitions between bands has a local peak of 10 at 4.6 eV. For light polarised along a, the ε₂ of the transitions between bands is already over 1 at 0.3 eV, the lowest energy that is looked at, so no onset is given. A clear window, in which it stays under 1 just above the plasmon, is looked for only where the plasmon lies under 5 eV.", "At 633 nm, by axis, ε is 1.5 + 14i along a, 5.7 + 19i along b and 0.70 + 24i along c. Depending on the polarisation, it reflects 46% along a, 49% along b and 56% along c, a contrast of 10 points.", "The absorption of a small sphere of it in water has no strong, clear peak between 0.5 and 5 eV, but rises to 47 μm² per μm³ by 5 eV. The sphere's plasmon needs ε₁ near −3.5 and a small ε₂.", "From 0.3 eV, the lowest energy that is looked at, to 1.81 eV, ε₁ is negative for one polarisation and positive for another, and that is the widest of several such stretches. But to count as hyperbolic it has to be larger in size than ε₂ in both, and no such range is 0.05 eV wide. Within that stretch it comes nearest at 0.82 eV, where ε is −17 + 27i along a, 16 + 27i along b and 15 + 24i along c."]}, "run_times": {"this_property": ["r²SCAN single point with independent-particle optics (14 atoms, 288 k-points, 144-point k-mesh for the optics, 212 bands, k·p interpolation between the k-points): 53 s on 16 vCPUs (AMD EPYC)."]}}